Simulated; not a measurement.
{"formula": "SrLa2S2F4", "space_group": "I4/mmm", "property": "point defect", "of": {"defect": "V on La's site"}, "method": {"name": "r²SCAN supercell at one k-point, searched from several starting structures in PBEsol, corrected for its size, and set against HSE06's band edges", "program": "VASP 6.6.1, with our DFT code for the band edges and the permittivity, and pydefect 0.10.1 for the correction", "known_error": "Twenty-nine levels of Ti to Cu, nearly all in tetrahedral semiconductors, were 0.2 eV from measured ones on average, but both in gaps of over 3.5 eV were 0.8 too high; formation energies were 0.5 eV off for Schottky and Frenkel pairs, nearly all in halides, and a like calculation of neutral oxygen vacancies was 0.8 eV off."}, "notes": ["Charges from +2 to −2 were calculated, in a supercell of 81 atoms whose images lie 12.2 Å apart. There, at one mean-value k-point, away from Γ, VASP relaxed 27 defect structures with PBEsol, and then, with r²SCAN, the best at each charge that the defect held. A relaxation stops, often at its first step in the second functional, once it is predicted to gain under 4 meV more in the first or 8 meV in the second, and that gain is counted. One that runs out of steps may have up to 50 meV left. The size correction (after Kumagai and Oba) uses a static permittivity of 11.3 to 14.9 by axis.", "Only the nearest neighbours are listed, so longer bonds may be left out.", "The remaining notes are on the crystal's structure and ground state.", "The gap in r²SCAN is typically 20 to 30% too narrow, by our tests."], "caution": "Some of these results are doubtful; see the notes after them.", "values": {"stable_charges": null, "transition_levels": null, "formation_energy_with_fermi_level_at_valence_band_top_eV": null, "formation_energy_with_fermi_level_in_mid_gap_eV": null}, "structure": {"cell": {"a": 4.062, "c": 19.747}, "sites": [["Sr", "2a", 0, 0, 0], ["La", "4e", 0, 0, 0.345], ["S", "4e", 0, 0, 0.1966], ["F", "8g", 0, 0.5, 0.0726]], "relaxed_in": "r²SCAN", "starting_structure": "a calculated one, made by putting other elements into a structure from the Materials Project or the Crystallography Open Database and relaxing it with the learned potential PET-OMat"}, "ground_state": {"method": "r²SCAN", "program": "our DFT code", "energy_above_hull_meV_per_atom": 1, "magnetic_order": "none"}, "notes_on_the_results": {"notes": ["The band edges are HSE06's, by our DFT code, 2.7 eV apart. Aligned by the mean electrostatic potential, HSE06's valence-band top lies 0.33 eV below r²SCAN's, and its conduction-band bottom 0.18 eV above r²SCAN's, whose gap is 2.24 eV with the supercell's settings. Unless it is said below, a deep level stays put while those edges move, so its depth changes by that edge's shift.", "The defect's levels aren't settled, since at a charge of 0 a run didn't finish or didn't settle.", "The study goes on without counting those runs of the defect, so none of the numbers below is settled. As the Fermi level rises through the gap, the defect's charge goes from +2 to +1, then 0, then −1. (+2/+1) lies 0.72 eV above the valence-band top and 2.02 eV below the conduction-band bottom. (+1/0) lies 1.08 eV above the valence-band top and 1.66 eV below the conduction-band bottom. (0/−1) lies 1.82 eV above the valence-band top and 0.93 eV below the conduction-band bottom.", "At a charge of +2, it has 5 S at 2.14 to 2.34 Å, where La had 4 F at 2.60 Å and 5 S at 2.93 to 2.99 Å (of which 4 F are now 3.89 to 3.93 Å away), and lies 1.1 Å off the site. At a charge of +1, with one unpaired electron and 85% of the atoms' spin on one V, it has 5 S at 2.16 to 2.43 Å, where La had 4 F at 2.60 Å and 5 S at 2.93 to 2.99 Å (of which 4 F are now 3.91 Å away), and lies 1.0 Å off the site. At a charge of 0, with two unpaired electrons and 93% of the atoms' spin on one V, it has 5 S at 2.25 to 2.61 Å, where La had 4 F at 2.60 Å and 5 S at 2.93 to 2.99 Å (of which 4 F are now 3.78 Å away), and lies 0.9 Å off the site. At a charge of −1, with three unpaired electrons and 96% of the atoms' spin on one V, it has 5 S at 2.33 to 2.65 Å, where La had 4 F at 2.60 Å and 5 S at 2.93 to 2.99 Å (of which 4 F are now 3.65 Å away), and lies 0.8 Å off the site.", "Formation energy, not settled: 1.56 eV with the Fermi level in mid-gap (−0.25 eV at the valence-band top and 0.63 eV at the conduction-band bottom), under the conditions of growth that favour the defect most, with chemical potentials, counted from the elements at 0 K, of −2.65 eV for V and −6.11 eV for La, in equilibrium with solid LaSF from the Materials Project, solid V₃S₄ from the Materials Project, solid V₅S₈ from the Materials Project and solid La₂SF₄ from OQMD. Where the energy is below zero, the defect would form until it had moved the Fermi level.", "At a charge of +1 the defect can capture an electron from the conduction-band bottom, which frees 1.66 eV. Its luminescence isn't settled, since its levels aren't, so these numbers are only for information. The atoms then move, by 2.3 amu^½ Å in mass-weighted distance, and give 0.65 eV to phonons, so the emission peaks at 1.01 eV. Of that relaxation, 0.27 eV is the correction for the cell's size, mostly for the ions' polarisation beyond it. The motion and its forces are only those within the cell. By the forces that set off that motion, the phonons' mean energy is 38 meV, and so the Huang–Rhys factor is 17. That makes the band 0.37 eV wide at half its height in the cold, and 0.47 eV at 300 K. The two states' parabolas cross 0.39 eV up, which is the classical barrier to capture without light. Any error in HSE06's gap passes into these energies.", "At a charge of 0 and −1 at least one starting structure didn't settle, or rearranged the whole cell, and is left out. Where V has a partly filled d or f shell, its levels are less sure, since r²SCAN misplaces such a shell. Much of the conduction-band bottom lies on La, whose 4f levels r²SCAN misplaces, so the defect's levels are less sure than usual."]}, "run_times": {"this_property": ["Our DFT code, r²SCAN single point (9 atoms, 64 k-points): 6 s on 4 vCPUs (Intel Xeon).", "Our DFT code, HSE06 single point with band energies (9 atoms, 64 k-points, bands at 1 k-point): 9.2 min on 16 vCPUs (Intel Xeon).", "Our DFT code, r²SCAN single point with band energies (9 atoms, 147 k-points, bands at 4 k-points): 8 s on 4 vCPUs (Intel Xeon).", "Our DFT code, r²SCAN DFPT Γ-point phonons, permittivity and Born charges with their ground state (9 atoms, 100 k-points, further k-points of its own for the field's response): 20 s on 16 vCPUs (AMD EPYC).", "pydefect, finite-size charge corrections, 24 runs: 2 to 4 s each on 4 vCPUs, summing to 57 s.", "Its runs, timed or not, include those on the perfect crystal, and any on an element, but not those behind its hull of competing phases."]}}